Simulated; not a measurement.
{"formula": "HfNbNiSi2", "space_group": "C2/m", "property": "relaxed structure and formation energy", "method": {"name": "r²SCAN", "program": "dft", "known_error": "On alloys and other crystals with few anions or none in our tests, it missed measured formation enthalpies by 0.05 eV per atom and volumes by 1.5% on average. Its competing phases and elements may have used any of our builds. Put on one zero, their energies agreed within 0.13 meV per atom in nine of ten, but about one magnetic run in fifty ended in another state."}, "notes": ["A learned potential took the relaxation's first steps, and DFT finished it. No distortion of lower symmetry was looked for, except any that an order of spins or orbitals brings, so the crystal may be unstable against one.", "The values with spin–orbit coupling rest on a further run, with no atom moved. All the others leave it out.", "The hull is built from a list of measured and predicted phases of these elements, in the same method. Most of those were relaxed by a learned potential and then loosely by DFT, which in a few left the potential's cell as it was.", "In our tests the cohesive energies of 22 transition metals missed by 0.4 eV per atom on average, and a compound carries its elements' errors in proportion.", "The states at the Fermi level are averaged over about 0.1 eV.", "A label such as Si1 counts that element's sites, in the structure's order.", "Our list of phases has no other structure of this formula, so none was compared."], "values": {"formation_energy_eV_per_atom": -0.821, "energy_above_hull_meV_per_atom": 27, "cohesive_energy_eV_per_atom": 6.18, "band_gap_eV": 0.0, "states_at_fermi_level_per_eV_per_atom": 0.46, "unenhanced_sommerfeld_coefficient_mJ_per_K2_per_mol_of_atoms": 1.09, "density_g_per_cm3": 8.67, "volume_Å3_per_atom": 14.8, "magnetic_order": "none", "formation_energy_with_spin_orbit_eV_per_atom": -0.821, "band_gap_with_spin_orbit_eV": 0.0, "states_at_fermi_level_with_spin_orbit_per_eV_per_atom": 0.46, "dimensions_of_bonding": 3, "is_polar": false, "nearest_neighbours_Å": {"Ni–Si": 2.23, "Hf–Si": 2.66, "Nb–Si": 2.66}, "neighbours": {"Hf": "7 Si at 2.66 to 3.05 Å, 4 Ni (2 at 2.76, 1 at 2.77 and 1 at 3.01 Å), 4 Nb (2 at 3.24, 1 at 3.36 and 1 at 3.45 Å) and 1 Hf at 3.27 Å", "Nb": "6 Si at 2.66 to 2.83 Å, 2 Ni at 2.91 Å, 3 Nb (1 at 3.16 and 2 at 3.25 Å) and 4 Hf (2 at 3.24, 1 at 3.36 and 1 at 3.45 Å)", "Ni": "4 Si (2 at 2.23, 1 at 2.28 and 1 at 2.38 Å), 4 Hf (2 at 2.76, 1 at 2.77 and 1 at 3.01 Å) and 2 Nb at 2.91 Å", "Si1": "3 Ni (2 at 2.23 and 1 at 2.38 Å), 1 Si at 2.50 Å, 1 Nb at 2.72 Å and 5 Hf (2 at 2.80, 2 at 2.81 and 1 at 3.05 Å)", "Si2": "1 Ni at 2.28 Å, 1 Si at 2.35 Å (Ni–Si–Si 109°), 5 Nb (2 at 2.66, 1 at 2.67 and 2 at 2.83 Å) and 2 Hf at 2.66 Å"}, "shortest_distances_of_other_pairs_Å": {"Ni–Ni": 3.2}, "lowest_mixture_of_other_formulas": [{"formula": "Hf3Ni4Si4", "space_group": "Immm", "share_of_atoms": 0.44, "formation_energy_eV_per_atom": -0.873, "structure_is_by_analogy": true}, {"formula": "Hf2Nb3Si4", "space_group": "P2_1/c", "share_of_atoms": 0.36, "formation_energy_eV_per_atom": -0.863, "structure_is_from": "Alexandria"}, {"formula": "Nb2NiSi2", "space_group": "Immm", "share_of_atoms": 0.2, "formation_energy_eV_per_atom": -0.766, "structure_is_from": "Alexandria"}], "energy_above_that_mixture_meV_per_atom": 27}, "structure": {"cell": {"a": 9.491, "b": 3.817, "c": 9.286, "beta": 118.38}, "sites": [["Hf", "4i", 0.0079, 0, 0.1795], ["Nb", "4i", 0.1891, 0, 0.6009], ["Ni", "4i", 0.2859, 0, 0.1517], ["Si", "4i", 0.3505, 0, 0.9337], ["Si", "4i", 0.4753, 0, 0.6127]], "relaxed_in": "r²SCAN", "before_relaxation": {"source": "a calculated one from the Open Quantum Materials Database", "space_group": "C2/m", "cell": {"a": 9.544, "b": 3.846, "c": 9.306, "beta": 118.37}, "sites": [["Hf", "4i", 0.0076, 0, 0.1796], ["Nb", "4i", 0.1889, 0, 0.6001], ["Ni", "4i", 0.2859, 0, 0.1507], ["Si", "4i", 0.3517, 0, 0.9322], ["Si", "4i", 0.4745, 0, 0.6125]]}}, "notes_on_the_results": {"notes": ["The formation energy is relative to hcp Hf, bcc Nb, ferromagnetic fcc Ni and diamond Si.", "The relaxed crystal is itself among the listed phases, one from OQMD.", "No lower state came from starting with parallel or opposed spins."]}, "run_times": {"relaxation_and_ground_state": ["The learned potential PET-OMat, first guess at the structure, which DFT may not use (10 atoms): 8 s on 4 vCPUs (AMD EPYC).", "r²SCAN single point, 3 runs (10 atoms): from 26 s (64 k-points, spin-polarised) to 27 s (240 k-points, light settings) on 4 vCPUs (Intel Xeon), summing to 79 s.", "r²SCAN single point, 9 runs: from 5 s (10 atoms, 540 k-points) to 25 s (20 atoms, 120 k-points, spin-polarised, light settings) on 16 vCPUs, summing to 1.8 min.", "r²SCAN relaxation (10 atoms, 288 k-points, 6 steps): 29 s on 16 vCPUs (Intel Xeon).", "r²SCAN single point with band energies (10 atoms, 300 k-points, bands at 432 k-points): 20 s on 16 vCPUs (Intel Xeon).", "r²SCAN single point with density of states (10 atoms, 144 k-points, 1,152-point k-mesh for the density of states): 6 s on 16 vCPUs (AMD EPYC).", "r²SCAN+SOC single point with density of states (10 atoms, 144 k-points, 1,152-point k-mesh for the density of states): 41 s on 16 vCPUs (Intel Xeon).", "Together these used 59 vCPU-minutes."]}}